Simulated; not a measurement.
{"series": "Core levels after a step on hydroxylated wurtzite ZnO(0001), with 5.6 bridging OH per nm²: first ZnL₂ binds at O–H and loses L as HL; and in this step H₂O replaces the grafted group's L with OH, releasing HL", "what_changes": "the ligand L", "about": "These values are gathered from the members' own records, and the series may have further members that aren't given here. A pair of members is compared in the methods that have both. The methods disagree on it if two put it in opposite orders, each by more than any stated margin, and it's otherwise too close to tell if one is within that margin. Signs are counted likewise. A percentage is null where the mean size is within the margin. Agreement between methods doesn't show that they're right.", "quantities": [{"quantity": "Zn 2p3/2 binding energy from the clean face's vacuum level, in eV", "methods_and_checks": ["Plane-wave PAW DFT in VASP 6.6.1, as the difference of total energies with and without a core hole, corrected on a surface for the hole's periodic images. Each functional takes the same structure, which r²SCAN+rVV10 in our DFT code relaxed, mostly from a learned potential's proposal. Each element's binding energies are tied to one measured line, so the functionals' agreement on their size shows little, and it's their changes between members that test them. The runs have a frozen core, and on our test molecules r²SCAN's 2p shifts of Al, Si, P and S were on average 6 to 7% larger than all-electron PySCF's, by up to 0.6 eV, and some metals' were off by as large a share or more. A small shift whose initial- and final-state parts nearly cancel can be off by a larger one. A member with unlike atoms of an element gives the sort that its note names. Unless the quantity names an element, that atom can be of another element from one member to the next, as the one that binds comes first. Outside metals each face has its own zero, its vacuum level, so a change of binding energy between faces includes that of their potentials, and spectra wouldn't show it as it stands. Members can differ in their site and coverage, and their own records have the known errors."], "members": [{"member": "Et", "note": "2p3/2 of Zn in HOZn, bonded to O, and to 2 O of the surface; its own record has a doubt; its sort is unchecked against measurements", "r²SCAN": 1025.05, "HSE06": 1025.18, "PBEsol": 1024.98}, {"member": "Me", "note": "2p3/2 of Zn in HOZn, bonded to O, and to 2 O of the surface; its own record has a doubt; its sort is unchecked against measurements", "r²SCAN": 1025.14, "HSE06": 1025.28, "PBEsol": 1025.05}], "agreement": {"margin": 0.1, "all methods": {"on_each_member's_sign": {"agree": 2, "disagree": 0}, "on_each_pair's_order": {"agree": 0, "disagree": 0, "too_close_to_tell": 1}}, "HSE06 against r²SCAN": {"on_each_member's_sign": {"agree": 2, "disagree": 0}, "on_each_pair's_order": {"agree": 0, "disagree": 0, "too_close_to_tell": 1}, "mean_difference": 0.135, "mean_absolute_difference_as_percent_of_the_mean_size": 0.0, "mean_absolute_difference_in_changes_between_members_as_percent_of_their_mean_size": null}, "PBEsol against r²SCAN": {"on_each_member's_sign": {"agree": 2, "disagree": 0}, "on_each_pair's_order": {"agree": 0, "disagree": 0, "too_close_to_tell": 1}, "mean_difference": -0.08, "mean_absolute_difference_as_percent_of_the_mean_size": 0.0, "mean_absolute_difference_in_changes_between_members_as_percent_of_their_mean_size": null}}}, {"quantity": "O 1s binding energy from the clean face's vacuum level, in eV", "methods_and_checks": ["Plane-wave PAW DFT in VASP 6.6.1, as the difference of total energies with and without a core hole, corrected on a surface for the hole's periodic images. Each functional takes the same structure, which r²SCAN+rVV10 in our DFT code relaxed, mostly from a learned potential's proposal. Each element's binding energies are tied to one measured line, so the functionals' agreement on their size shows little, and it's their changes between members that test them. The runs have a frozen core, and on our test molecules r²SCAN's 2p shifts of Al, Si, P and S were on average 6 to 7% larger than all-electron PySCF's, by up to 0.6 eV, and some metals' were off by as large a share or more. A small shift whose initial- and final-state parts nearly cancel can be off by a larger one. A member with unlike atoms of an element gives the sort that its note names. Unless the quantity names an element, that atom can be of another element from one member to the next, as the one that binds comes first. Outside metals each face has its own zero, its vacuum level, so a change of binding energy between faces includes that of their potentials, and spectra wouldn't show it as it stands. Members can differ in their site and coverage, and their own records have the known errors."], "members": [{"member": "Et", "note": "1s of O in HOZn, bonded to H and Zn, and to Zn of the surface; its own record has a doubt; its sort is unchecked against measurements", "r²SCAN": 534.58, "HSE06": 534.51, "PBEsol": 534.66}, {"member": "Me", "note": "1s of O in HOZn, bonded to H and Zn, and to Zn of the surface; its own record has a doubt; its sort is unchecked against measurements", "r²SCAN": 534.71, "HSE06": 534.69, "PBEsol": 534.72}], "agreement": {"margin": 0.1, "all methods": {"on_each_member's_sign": {"agree": 2, "disagree": 0}, "on_each_pair's_order": {"agree": 0, "disagree": 0, "too_close_to_tell": 1}}, "HSE06 against r²SCAN": {"on_each_member's_sign": {"agree": 2, "disagree": 0}, "on_each_pair's_order": {"agree": 1, "disagree": 0}, "mean_difference": -0.045, "mean_absolute_difference_as_percent_of_the_mean_size": 0.0, "mean_absolute_difference_in_changes_between_members_as_percent_of_their_mean_size": 38.5}, "PBEsol against r²SCAN": {"on_each_member's_sign": {"agree": 2, "disagree": 0}, "on_each_pair's_order": {"agree": 0, "disagree": 0, "too_close_to_tell": 1}, "mean_difference": 0.045, "mean_absolute_difference_as_percent_of_the_mean_size": 0.0, "mean_absolute_difference_in_changes_between_members_as_percent_of_their_mean_size": 53.8}}}, {"quantity": "shift from the substrate's own line, of a surface atom that the species has changed, in eV", "methods_and_checks": ["Plane-wave PAW DFT in VASP 6.6.1, as the difference of total energies with and without a core hole, corrected on a surface for the hole's periodic images. Each functional takes the same structure, which r²SCAN+rVV10 in our DFT code relaxed, mostly from a learned potential's proposal. Each element's binding energies are tied to one measured line, so the functionals' agreement on their size shows little, and it's their changes between members that test them. The runs have a frozen core, and on our test molecules r²SCAN's 2p shifts of Al, Si, P and S were on average 6 to 7% larger than all-electron PySCF's, by up to 0.6 eV, and some metals' were off by as large a share or more. A small shift whose initial- and final-state parts nearly cancel can be off by a larger one. A member with unlike atoms of an element gives the sort that its note names. Unless the quantity names an element, that atom can be of another element from one member to the next, as the one that binds comes first. Outside metals each face has its own zero, its vacuum level, so a change of binding energy between faces includes that of their potentials, and spectra wouldn't show it as it stands. Members can differ in their site and coverage, and their own records have the known errors."], "members": [{"member": "Et", "note": "1s of surface O bonded to 2 Zn, and to Zn of the species; its own record has a doubt; its sort is unchecked against measurements. Its polar slab has a field that, by a PBEsol test of one ending, lowers the top's lines against the substrate's own by roughly 0.2 eV, which can be most of a shift.", "r²SCAN": -0.75, "HSE06": -0.69, "PBEsol": -0.73}, {"member": "Me", "note": "1s of surface O bonded to 2 Zn, and to Zn of the species; its own record has a doubt; its sort is unchecked against measurements. Its polar slab has a field that, by a PBEsol test of one ending, lowers the top's lines against the substrate's own by roughly 0.2 eV, which can be most of a shift.", "r²SCAN": -0.73, "HSE06": -0.65, "PBEsol": -0.72}], "agreement": {"margin": 0.1, "all methods": {"on_each_member's_sign": {"agree": 2, "disagree": 0}, "on_each_pair's_order": {"agree": 0, "disagree": 0, "too_close_to_tell": 1}}, "HSE06 against r²SCAN": {"on_each_member's_sign": {"agree": 2, "disagree": 0}, "on_each_pair's_order": {"agree": 0, "disagree": 0, "too_close_to_tell": 1}, "mean_difference": 0.07, "mean_absolute_difference_as_percent_of_the_mean_size": 9.5, "mean_absolute_difference_in_changes_between_members_as_percent_of_their_mean_size": null}, "PBEsol against r²SCAN": {"on_each_member's_sign": {"agree": 2, "disagree": 0}, "on_each_pair's_order": {"agree": 0, "disagree": 0, "too_close_to_tell": 1}, "mean_difference": 0.015, "mean_absolute_difference_as_percent_of_the_mean_size": 2.0, "mean_absolute_difference_in_changes_between_members_as_percent_of_their_mean_size": null}}}]}